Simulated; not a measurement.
{"formula": "YSbS3", "space_group": "P2_1/m", "property": "point defect", "of": {"defect": "Y vacancy"}, "method": {"name": "r²SCAN+rVV10 supercell at one k-point, searched from several starting structures in PBEsol, corrected for its size, and set against HSE06's band edges", "program": "VASP 6.6.1, with our DFT code for the band edges and the permittivity, and pydefect 0.10.1 for the correction"}, "notes": ["Charges from +3 to −3 were calculated, in a supercell of 50 atoms whose images lie 11.0 Å apart. There, at one mean-value k-point, away from Γ, VASP relaxed 42 defect structures with PBEsol, and then, with r²SCAN+rVV10, the best at each charge that the defect held. A relaxation stops, often at its first step in the second functional, once it is predicted to gain under 4 meV more in the first or 8 meV in the second, and that gain is counted. One that runs out of steps may have up to 50 meV left. The size correction (after Kumagai and Oba) uses a static permittivity of 14 to 41 by axis.", "The remaining notes are on the crystal's structure and ground state.", "Without spin–orbit coupling, a narrow gap in r²SCAN+rVV10 of a compound of Sb, Te, Hg or Tl can be too wide as well as too narrow."], "caution": "Some of these results are doubtful; see the notes after them.", "structure": {"cell": {"a": 7.529, "b": 3.992, "c": 7.664, "beta": 94.54}, "sites": [["Y", "2e", 0.0853, 0.25, 0.241], ["Sb", "2e", 0.4096, 0.25, 0.8234], ["S", "2e", 0.1298, 0.25, 0.6258], ["S", "2e", 0.462, 0.25, 0.3345], ["S", "2e", 0.8115, 0.25, 0.9727]], "relaxed_in": "r²SCAN+rVV10", "starting_structure": "a calculated one from the Alexandria database"}, "values": {"host_band_gap_eV": 1.38, "stable_charges": [3, 1, -1, -3], "further_charges_may_be_stable": true, "transition_levels": [{"charges": "+3/+1", "above_valence_band_eV": 0.15, "below_conduction_band_eV": 1.23}, {"charges": "+1/-1", "above_valence_band_eV": 0.31, "below_conduction_band_eV": 1.07}, {"charges": "-1/-3", "above_valence_band_eV": 0.36, "below_conduction_band_eV": 1.02}], "formation_energy_with_fermi_level_at_valence_band_top_eV": {"+3": 1.3, "+2": 1.48, "+1": 1.6, "-1": 2.22, "-3": 2.94}, "formation_energy_with_fermi_level_in_mid_gap_eV": 0.87, "growth_for_these_energies": {"favours_the_defect": "most", "chemical_potentials_from_elements_at_0_K_eV": {"Y": -5.94}, "in_equilibrium_with": ["the phases into which the crystal would decompose, in its place", "solid Y₂S₃ from the Materials Project", "solid YS₂ (structure by analogy)"]}, "opposite_growth": {"chemical_potentials_from_elements_at_0_K_eV": {"Y": -5.27}, "in_equilibrium_with": ["the phases into which the crystal would decompose, in its place", "elemental Sb", "solid Sb₂S₃ from the Materials Project", "solid Y₂S₃ from the Materials Project"], "adds_to_formation_energy_eV": 0.67}, "capture_of_a_carrier": {"charge_before": 3, "captures": "electron", "zero_phonon_line_eV": 1.21, "relaxation_energy_eV": 0.95, "mean_phonon_energy_meV": 15, "huang_rhys_factor": 63.5, "classical_barrier_to_nonradiative_capture_eV": 0.02, "emission_peak_if_radiative_eV": null, "emission_width_at_300_K_eV": null}}, "ground_state": {"method": "r²SCAN+rVV10", "program": "our DFT code", "energy_above_hull_meV_per_atom": 32, "magnetic_order": "none"}, "notes_on_the_results": {"notes": ["Aligned by the mean electrostatic potential, HSE06's valence-band top lies 0.24 eV below r²SCAN+rVV10's, and its conduction-band bottom 0.18 eV above r²SCAN+rVV10's, whose gap is 0.96 eV with the supercell's settings. These values leave out spin–orbit coupling, which narrows the ground state's gap by 0.02 eV. Unless it is said below, a deep level stays put while those edges move, so its depth changes by that edge's shift.", "The level (+3/+1) takes more than one electron at once, but there the charge +2 lies 0.02 eV higher, so near that a negative U isn't shown. The level (+1/−1) takes more than one electron at once (negative U), and there the charge 0 lies 0.29 eV higher by a hydrogen-like estimate. The level (−1/−3) takes more than one electron at once (negative U), and there the charge −2 lies 0.22 eV higher by a hydrogen-like estimate.", "At a charge of −3, its 7 nearest S (at first 2.73 to 2.94 Å away) move about 0.1 Å outwards. At a charge of −1, its 7 nearest S (at first 2.73 to 2.94 Å away) move by up to 0.2 Å outwards and 0.7 Å inwards, and two S have formed a bond of 2.09 Å. At a charge of +1, one S atom nearby moves 2.4 Å, into the empty site, and then has 2 S at 2.09 Å. At a charge of +3, one S atom nearby moves 3.3 Å, into the empty site, and then has 3 S at 2.09 to 2.13 Å.", "These energies put the crystal 32 meV per atom above its competing phases of other formulas, so it is taken as level with them, which narrows the chemical potentials' range or fixes them.", "At a charge of +3 the defect can capture an electron from the conduction-band bottom, which frees 1.21 eV. The atoms then move, by 5.4 amu^½ Å in mass-weighted distance, and give 0.95 eV to phonons, so the emission peaks at 0.26 eV. Of that relaxation, 0.13 eV is the correction for the cell's size, mostly for the ions' polarisation beyond it. The motion and its forces are only those within the cell. By the forces that set off that motion, the phonons' mean energy is 15 meV, and so the Huang–Rhys factor is 64. That makes the band 0.28 eV wide at half its height in the cold, and 0.53 eV at 300 K. The two states' parabolas cross 0.02 eV up, which is the classical barrier to capture without light. Any error in HSE06's gap passes into these energies. This capture is at the level (+3/+2), 0.17 eV above the valence-band top and 1.21 eV below the conduction-band bottom. That isn't among the levels above, since the state at a charge of +2 misses being stable by 0.02 eV where it comes nearest. In that state, with one unpaired electron and 38% of the atoms' spin on one S, one S atom nearby moves 3.3 Å, into the empty site, and then has 2 S at 2.05 Å. Stiff modes rule the phonons' mean energy, so the Huang–Rhys factor is a lower bound. By these energies so much of what the capture frees goes to phonons that it would hardly give light, so its peak and width are only for information. In our tests in GaN, this method's emission peaks were 0.15 to 0.9 eV too low.", "At a charge of −1 or above, the vacancy's holes can bond the anions around it in many ways. So further starting structures brought those anions together, or moved one towards the empty site. The most promising new structures, if any, were also relaxed in r²SCAN+rVV10, and count where it finds them clearly lower. A still lower one isn't ruled out. That near the valence-band top, and at so high a charge, (+3/+1) may not lie in the gap at all, given the error of the correction for the cell's size.", "With the Fermi level less than 0.40 eV below the conduction-band bottom its energy is below zero, so it would form until it had pushed the Fermi level back.", "The level (+3/+1) lies inside r²SCAN's own valence band, and would leave the gap if it moved with that edge to HSE06's. At a charge of +3 it has in effect become S on Y's site beside a vacancy of S. No barrier to that change was calculated, so a plain vacancy may persist, with other levels. Only the nearest neighbours are listed, so longer bonds may be left out.", "The remaining notes are on the crystal's structure and ground state.", "The crystal's relaxation moved far from the starting structure.", "The crystal's strongest bonds, judged by their lengths, formed layers before its relaxation, and now form a three-dimensional network."], "on_the_method": {"known_error": "This sort of defect wasn't checked systematically, but donors' levels deeper than 0.1 eV were 0.4 eV from measured ones on average, and anion vacancies' 0.6 eV; formation energies were 0.5 eV off for Schottky and Frenkel pairs, nearly all in halides, and a like calculation of neutral oxygen vacancies was 0.8 eV off."}}, "run_times": {"this_property": ["Our DFT code, r²SCAN single point, 2 runs (10 atoms): 9 s (40 k-points) and 15 s (168 k-points) on 4 vCPUs (AMD EPYC).", "Our DFT code, r²SCAN single point with band energies (10 atoms, 40 k-points, bands at 93 k-points): 6 s on 16 vCPUs (AMD EPYC).", "Our DFT code, r²SCAN single point with band energies (10 atoms, 40 k-points, bands at 11 k-points): 7 s on 4 vCPUs (AMD EPYC).", "Our DFT code, HSE06 single point with band energies (10 atoms, 72 k-points, bands at 1 k-point): 77 s on 16 vCPUs (Intel Xeon).", "Our DFT code, r²SCAN single point with band energies (10 atoms, 96 k-points, bands at 4 k-points): 10 s on 4 vCPUs (Intel Xeon).", "Our DFT code, r²SCAN DFPT Γ-point phonons, permittivity and Born charges with their ground state (10 atoms, 90 k-points, further k-points of its own for the field's response): 66 s on 16 vCPUs (Intel Xeon).", "pydefect, finite-size charge corrections, 50 runs: 2 to 3 s each on 4 vCPUs, summing to 2.0 min.", "Its runs, timed or not, include those on the perfect crystal, and any on an element, but not those behind its hull of competing phases."]}}